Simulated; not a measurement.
{"formula": "Ta2O5", "space_group": "C2", "property": "Bader charges", "method": {"name": "r²SCAN, with Bader's analysis of the density", "program": "our DFT code", "known_error": "In our tests on over 100 crystals, our DFT code's and VASP's mean charges of an element differed by 0.01 e in the median, and by about 0.3 e at most, in perchlorates, where our DFT code's match a calculation with all the electrons."}, "notes": ["Sites are numbered by element in the order of the structure's list, and are given only where an element's atoms differ by 0.05 e or more.", "A Bader charge is not an oxidation state: in a salt it's usually smaller, and in an alloy it also counts how the atoms share the space.", "Our own script averages the atoms' charges, and gives any maximum of the density on a bond between two like atoms of a non-metal or metalloid to those atoms.", "The values leave out spin–orbit coupling.", "The remaining notes are on the crystal's structure and ground state.", "The gap in r²SCAN is typically 20 to 30% too narrow, by our tests."], "caution": "The crystal's structure or ground state is in some doubt; see the notes after the results.", "structure": {"cell": {"a": 6.028, "b": 5.129, "c": 5.768, "beta": 118.21}, "sites": [["Ta", "4c", 0.1906, 0, 0.7938], ["O", "2a", 0, 0.7608, 0], ["O", "4c", 0.0751, 0.3295, 0.8522], ["O", "4c", 0.1751, 0.9763, 0.4597]], "relaxed_in": "r²SCAN", "starting_structure": "a calculated one from the Materials Project"}, "values": {"mean_charges_e": {"Ta": 2.94, "O": -1.18}, "charges_of_unlike_sites_e": {"O1": -1.25, "O2": -1.18, "O3": -1.13}, "mean_basin_volumes_Å3": {"Ta": 9.9, "O": 11.8}}, "ground_state": {"method": "r²SCAN", "program": "our DFT code", "energy_above_hull_meV_per_atom": 413, "magnetic_order": "none"}, "notes_on_the_results": {"notes": ["The remaining notes are on the crystal's structure and ground state.", "The crystal lies 413 meV per atom above another structure of this formula, one built by analogy with a form of Nb₂O₅, in space group C2/c."]}, "run_times": {"this_property": ["Our DFT code, r²SCAN single point with Bader charges (7 atoms, 480 k-points): 19 s on 4 vCPUs (AMD EPYC)."]}}